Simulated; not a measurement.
{"formula": "C10H10Cl6N2Os", "space_group": "Ibam", "property": "Mössbauer parameters", "of": {"nucleus": "189Os"}, "method": {"name": "r²SCAN+rVV10", "program": "dft", "known_error": "In our tests its isomer shifts missed 5 measured ones by 0.18 mm/s on average, of a range of 5.3."}, "notes": ["The parameters are for atoms at rest. They are calculated with harder PAW data than usual. Velocities are for the γ ray of 36.2 keV. The coupling is eQVzz, for the ground level's tabulated quadrupole moment Q of +860 mb (Stone, IAEA, INDC(NDS)-0833, 2021).", "The hyperfine field rests on the calculated magnetic order, leaves out its orbital and dipolar parts, which can be as large, and isn't given as a value. It has hardly been tested at this nucleus, and may be several times off.", "The isomer shift is against a source of ¹⁸⁹Ir, from the density at the nucleus by a straight line that is fitted to the measured shifts of 5 sites. So few sites, none of them in an alloy, make the known error itself unsure, and three of them are complex ions, which we calculated in salts of our own choice. We haven't compared this nucleus's calculated couplings with measured ones.", "Spin–orbit coupling is left out, which can move the gradients at and beside Os. In our tests it moved some heavy elements' by next to nothing, and Bi's in Bi₂Se₃ by over half.", "The gradients are those of the magnetic state, whose order, uneven filling of the orbitals or slight distortion can give a site a gradient or an asymmetry that the structure's symmetry forbids.", "The gradient at Os depends on how its open d shell is filled, which spin–orbit coupling, left out here, can change. In our tests on four salts of Fe with nearly degenerate d orbitals, the splittings were mostly 1.6 to 3 times too large.", "The remaining notes are on the crystal's structure and ground state.", "Without a U, the gap in r²SCAN+rVV10 of a compound with moments on an open d shell can be several times too narrow.", "The magnetic orders were compared without spin–orbit coupling, which is strong on Os, and can change which is lowest.", "r²SCAN+rVV10 can choose the wrong magnetic order, or give one to a crystal that really has none."], "values": {"sites": {"Os": {"isomer_shift_mm_per_s": 0.94, "contact_hyperfine_field_T": null}}}, "structure": {"cell": {"a": 7.108, "b": 12.754, "c": 15.696}, "sites": [["N", "8g", 0, 0.2285, 0.25], ["H", "8g", 0, 0.148, 0.25], ["H", "16k", 0.0913, 0.2303, 0.1246], ["H", "16k", 0.0984, 0.4263, 0.1196], ["Os", "4c", 0, 0, 0], ["C", "8g", 0, 0.4422, 0.25], ["C", "16k", 0.0526, 0.2786, 0.1785], ["C", "16k", 0.0533, 0.3867, 0.177], ["Cl", "8h", 0, 0, 0.1503], ["Cl", "8j", 0.1554, 0.8381, 0], ["Cl", "8j", 0.2121, 0.5836, 0]], "relaxed_in": "r²SCAN+rVV10", "starting_structure": "a measured one from the Crystallography Open Database"}, "ground_state": {"method": "r²SCAN+rVV10", "program": "dft", "energy_above_hull_meV_per_atom": 161, "magnetic_order": "antiferromagnetic"}, "notes_on_the_results": {"notes": ["At Os the calculation gives a contact hyperfine field of size 58.9 T.", "By Löwdin's projections, Os's d orbitals hold 6.36 electrons, and dxy + dx²−y² − (dxz + dyz)/2 − dz² is +0.61, with z along the axis of Vzz. These counts move charge from anions to cations, so they compare only between sites with like neighbours, and to about 0.03 electron. A positive imbalance makes Vzz more positive, but uneven p orbitals, which aren't counted, often outweigh it."]}, "run_times": {"this_property": ["r²SCAN+rVV10 single point with electric field gradients, with its SCF unconverged, 2 runs (116 atoms, 32 k-points, spin-polarised, 800 eV cutoff): 45 to 79 min each on 16 vCPUs (Intel Xeon).", "r²SCAN+rVV10 single point with electric field gradients (116 atoms, 32 k-points, spin-polarised, 800 eV cutoff): 16 min on 32 vCPUs (AMD EPYC).", "r²SCAN+rVV10 single point, with its SCF unconverged (116 atoms, 32 k-points, spin-polarised): 16 min on 16 vCPUs (Intel Xeon).", "r²SCAN+rVV10 single point (116 atoms, 32 k-points, spin-polarised): 20 min on 32 vCPUs (Intel Xeon).", "Together these used 57 vCPU-hours."]}}